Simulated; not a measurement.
{"subject": "A step of wet etching: the B–O bond of B(OH)₂–OPO(OH)₂, attacked in water by F⁻, with 3 further water molecules", "context": "The cluster is a free molecule that stands for one site of borophosphosilicate glass, with no lattice to hold it. The etchant is met in ammonium fluoride and buffered HF. Clusters and etchants are crossed systematically, so this needn't be a workable etch, and one step's rate isn't a film's etch rate.", "cluster_smiles": "O=P(O)(O)[O:2][B:1](O)O", "etchant_smiles": "[F-:3]", "numbered_atoms": "1 is the centre, 2 leaves it, and 3 or an atom like it attacks. Protons on N, O, S and halogens are free to move, so the names are of the starting forms.", "total_charge": -1, "method": {"search": "A learned potential (OrbMol-v2), with a correction for the solvent that we fitted to DFT, searched at random for the complexes, intermediates and saddles, with protons passing directly or by way of the other molecules. It kept only paths on which the named etchant breaks the named bond, though a water may bind the centre too, and which leave the cluster's other bonds whole. So an attack by another of the molecules, on another bond or on a capping group may be faster. Most of that search ran on a quicker network that we taught to copy the potential, which then refined the lowest. All structures are closed shells, so no path by way of radicals, or of the solid's own electrons and holes, was searched.", "structures_and_vibrations": "B3LYP-D4 in PySCF, in a C-PCM continuum of water with SMD's radii (but at least 2 Å for metals), then converged the lowest candidates, followed each saddle downhill to both its ends by relaxations in short steps, and gave the vibrations, by differences of its forces. Its basis is def2-SVP on H to F, and def2-TZVP on heavier atoms without the main groups' f functions, with diffuse functions on N, chalcogens and halogens. Every structure, vibration and energy here is from DFT or beyond. ", "energies": "Final energies are single points by PySCF, in the def2-TZVPD basis with density fitting, in SMD's continuum of water at 25 °C, with SMD18's radii for Br and I and at least 2 Å for each metal. Elements past Kr have def2's scalar-relativistic core potentials, and there is no other relativity, no spin–orbit coupling and no counterpoise correction. The second continuum is C-PCM, with 1.2 times the van der Waals radii (1.32 Å for H, and at least 2.4 Å for metals) and no surface tensions. The values in a vacuum are on the same structures. There most ions with two or more negative charges don't bind their last electrons, which only the basis holds in. CCSD(T) is a composite estimate of its basis limit in a vacuum, with ωB97M-V's solvation energy added: Hartree–Fock in quadruple zeta, MP2's correlation extrapolated from triple and quadruple zeta (both by PySCF), and Psi4's DLPNO-CCSD(T) less its local MP2 in triple zeta, with its normal cut-offs, but for a tight one on pairs and looser ones on triples. The bases are jun-cc-pV(n+d)Z for H, B to F and Al to Cl, cc-pwCVnZ for the d block, and aug-cc-pwCVnZ less its highest diffuse shell for the heavier p block, with core potentials from Cu on. The d block's outer cores and the heavier p block's d shells are correlated, and other cores are frozen. On 14 small reactions of ours, the local approximation was 0.014 eV (0.6% of their mean size) from canonical CCSD(T) on average, and at most 0.04 eV (3%), and bound every complex a little too weakly.", "charges_and_bond_orders": "Charges, Wiberg's bond orders (both in intrinsic atomic orbitals) and frontier levels are ωB97M-V's in SMD. Atoms are numbered by their lines in that point's own structure, and angles are in degrees.", "free_energies": "A free energy adds to each method's energy the zero-point and thermal terms of a rigid rotor and harmonic oscillator, with Grimme's free-rotor entropy for soft modes, at 1 mol/L. Each state is the lowest arrangement that was found for it, with no symmetry number or entropy of conformers, so values are for one bond. Changes of conformer and of hydrogen bonds, the moves of protons away from an intermediate's centre or within the reactants' and products' complexes, and a metal's uptake of water are all taken to be fast.", "barriers_and_rates": "The barrier is the largest rise in free energy along the path, from the separate reactants, their complex, or any intermediate that is reached before that rise's top. B3LYP-D4, with estimated thermal terms, judges which minima off the path are so reached. But where such a minimum seemed deep enough to raise the barrier, and its way in lay within about 30 kJ/mol of that top, ωB97M-V at 25 °C settles it for all methods. Every method's barrier is along the path that is lowest by ωB97M-V, which needn't be its own lowest. Rates are Eyring's, with no tunnelling or recrossing. The continuum is that of pure water at 25 °C at every temperature, which is a rough stand-in for a hot or concentrated bath, and its own entropy is counted in the energy. Bringing molecules together costs a gas's entropy here, so a barrier from the separate reactants probably grows too fast with temperature, by roughly 15 kJ/mol in 100 K, and these rates give no reliable activation energy."}, "known_errors": "These calculations missed their check against measurements, in every method. On 31 measured rates of molecules in water, ωB97M-V's barriers are 13 kJ/mol (17%) off on average, which is over a hundredfold in rate. It orders 49 of 53 clearly different pairs of molecules' rates rightly, but its differences are about as far off as the measured ones are large. Against 19 etch rates of Si, Ge and their compounds, each taken as one site's barrier, it's 27 kJ/mol (30%) off, and orders only 16 of 21 clear pairs rightly, so it doesn't predict selectivities. Its 22 activation energies are 30 kJ/mol (51%) too low on average. No molecule tested an oxidation, fluoride's attack on Si, or any bond of Si or Ge but Si–O, and nothing tested HfO₂, ZrO₂, a low-k film or any III–V compound but AlN. For four reactions of fluoroborates, ωB97M-V's barriers are 16 kJ/mol (17%) off on average. In our own tests, three new searches in place of the one, with an earlier and less thorough way of following them up, moved 102 barriers by 4 kJ/mol (6%) on average, 13 of them by over 10, and by at most 26. Converging and vibrating the structures again in a triple-zeta basis on every atom moved 21 smaller cases' barriers by 1.2 kJ/mol (1.4%) on average, and by at most 4. The forces leave out the grid's response. Adding it, on a finer grid, moved 34 structures' free energies by 0.3 kJ/mol on average (0.4% of a typical barrier), and by at most 3.", "separate_reactants": {"about": "The zero of every level is the cluster alone at 1 mol/L, and the etchant together with its waters at 1 mol/L, each in the continuum.", "cluster": {"centre": "B6", "centre's_charge": 1.01, "centre's_neighbours": [{"atoms": "B6–O5", "group": "O(P), which leaves", "length_ang": 1.401, "bond_order": 0.86, "charge": -0.83, "hydrogen_bonds_accepted": 0}, {"atoms": "B6–O7", "group": "OH", "length_ang": 1.354, "bond_order": 1.05, "charge": -0.73, "hydrogen_bonds_accepted": 0, "angle_from_the_leaving_atom": 119}, {"atoms": "B6–O8", "group": "OH", "length_ang": 1.359, "bond_order": 1.02, "charge": -0.74, "hydrogen_bonds_accepted": 0, "angle_from_the_leaving_atom": 118}], "highest_filled_eV": -11.485, "lowest_empty_eV": 0.544}, "etchant_with_its_waters": {"molecules": "F⁻ + 3 H₂O", "highest_filled_eV": -11.043, "imaginary_modes_counted_as_real_per_cm": ["44i"]}}, "mechanism": "associative: the centre takes a new group, and the bond breaks afterwards", "lowest_path_found": [{"point": "the reactants' complex", "molecules": "BH₄PO₆ + F⁻ + 3 H₂O", "free_energy_at_25_C_kJ_per_mol": {"ωB97M-V": -26.3, "PBE0-D3(BJ)": -36.2, "r²SCAN-D4": -41.2, "LC-ωPBE-D3(BJ)": -25.0, "CCSD(T)": -22.4, "ωB97M-V in C-PCM": -36.3}, "energy_without_thermal_terms_by_ωB97M-V_kJ_per_mol": -99.5, "centre": "B6", "centre's_charge": 0.96, "centre's_neighbours": [{"atoms": "B6–O5", "group": "O(P), which leaves", "length_ang": 1.408, "bond_order": 0.85, "charge": -0.85, "hydrogen_bonds_accepted": 0}, {"atoms": "B6–O7", "group": "OH", "length_ang": 1.355, "bond_order": 1.06, "charge": -0.75, "hydrogen_bonds_accepted": 0, "angle_from_the_leaving_atom": 123}, {"atoms": "B6–O8", "group": "OH", "length_ang": 1.356, "bond_order": 1.05, "charge": -0.76, "hydrogen_bonds_accepted": 0, "angle_from_the_leaving_atom": 118}]}, {"point": "saddle 1", "what": "Between the two ends of its descents, B6–F9 forms and H14 moves from F9 to O4.", "unstable_mode_per_cm": "259i", "that_mode_mostly_changes": ["B6–F9"], "free_energy_at_25_C_kJ_per_mol": {"ωB97M-V": 0.6, "PBE0-D3(BJ)": -1.9, "r²SCAN-D4": -10.3, "LC-ωPBE-D3(BJ)": 5.3, "CCSD(T)": 7.0, "ωB97M-V in C-PCM": -8.5}, "energy_without_thermal_terms_by_ωB97M-V_kJ_per_mol": -74.7, "centre": "B6", "centre's_charge": 0.93, "centre's_neighbours": [{"atoms": "B6–O5", "group": "O(P), which leaves", "length_ang": 1.435, "bond_order": 0.81, "charge": -0.85, "hydrogen_bonds_accepted": 0}, {"atoms": "B6–O7", "group": "OH", "length_ang": 1.374, "bond_order": 1.0, "charge": -0.78, "hydrogen_bonds_accepted": 0, "angle_from_the_leaving_atom": 121}, {"atoms": "B6–O8", "group": "OH", "length_ang": 1.386, "bond_order": 0.95, "charge": -0.76, "hydrogen_bonds_accepted": 0, "angle_from_the_leaving_atom": 112}, {"atoms": "B6–F9", "group": "F", "length_ang": 1.988, "bond_order": 0.25, "charge": -0.61, "hydrogen_bonds_accepted": 2, "angle_from_the_leaving_atom": 96}], "other_changing_bonds": [{"atoms": "O4–H14", "length_ang": 1.034, "bond_order": 0.63}, {"atoms": "F9–H14", "length_ang": 1.429, "bond_order": 0.19}]}, {"point": "intermediate 1", "what": "an adduct", "molecules": "BH₄PO₆F⁻ + 3 H₂O", "free_energy_at_25_C_kJ_per_mol": {"ωB97M-V": -38.6, "PBE0-D3(BJ)": -42.2, "r²SCAN-D4": -47.1, "LC-ωPBE-D3(BJ)": -35.6, "CCSD(T)": -37.0, "ωB97M-V in C-PCM": -47.7}, "energy_without_thermal_terms_by_ωB97M-V_kJ_per_mol": -120.9, "centre": "B6", "centre's_charge": 0.95, "centre's_neighbours": [{"atoms": "B6–O5", "group": "O(P), which leaves", "length_ang": 1.509, "bond_order": 0.68, "charge": -0.88, "hydrogen_bonds_accepted": 0}, {"atoms": "B6–O7", "group": "OH", "length_ang": 1.456, "bond_order": 0.79, "charge": -0.78, "hydrogen_bonds_accepted": 1, "angle_from_the_leaving_atom": 113}, {"atoms": "B6–O8", "group": "OH", "length_ang": 1.455, "bond_order": 0.81, "charge": -0.78, "hydrogen_bonds_accepted": 1, "angle_from_the_leaving_atom": 106}, {"atoms": "B6–F9", "group": "F", "length_ang": 1.427, "bond_order": 0.7, "charge": -0.53, "hydrogen_bonds_accepted": 0, "angle_from_the_leaving_atom": 105}]}, {"point": "saddle 2", "what": "Between the two ends of its descents, B6–O5 breaks.", "unstable_mode_per_cm": "138i", "that_mode_mostly_changes": ["O5–B6"], "free_energy_at_25_C_kJ_per_mol": {"ωB97M-V": -5.8, "PBE0-D3(BJ)": -7.2, "r²SCAN-D4": -13.4, "LC-ωPBE-D3(BJ)": 3.0, "CCSD(T)": -4.4, "ωB97M-V in C-PCM": -11.8}, "energy_without_thermal_terms_by_ωB97M-V_kJ_per_mol": -83.1, "centre": "B6", "centre's_charge": 0.99, "centre's_neighbours": [{"atoms": "B6–O5", "group": "O(P), which leaves", "length_ang": 2.117, "bond_order": 0.24, "charge": -0.99, "hydrogen_bonds_accepted": 1}, {"atoms": "B6–O7", "group": "OH", "length_ang": 1.371, "bond_order": 0.97, "charge": -0.75, "hydrogen_bonds_accepted": 1, "angle_from_the_leaving_atom": 101}, {"atoms": "B6–O8", "group": "OH", "length_ang": 1.389, "bond_order": 0.93, "charge": -0.74, "hydrogen_bonds_accepted": 1, "angle_from_the_leaving_atom": 100}, {"atoms": "B6–F9", "group": "F", "length_ang": 1.369, "bond_order": 0.8, "charge": -0.47, "hydrogen_bonds_accepted": 0, "angle_from_the_leaving_atom": 93}]}, {"point": "the products' complex", "molecules": "H₂PO₄⁻ + BH₂O₂F + 3 H₂O", "free_energy_at_25_C_kJ_per_mol": {"ωB97M-V": -38.2, "PBE0-D3(BJ)": -47.4, "r²SCAN-D4": -49.6, "LC-ωPBE-D3(BJ)": -33.2, "CCSD(T)": -41.9, "ωB97M-V in C-PCM": -48.3}, "energy_without_thermal_terms_by_ωB97M-V_kJ_per_mol": -112.2, "centre": "B6", "centre's_charge": 1.05, "centre's_neighbours": [{"atoms": "B6–O5", "group": "OH(P), which leaves", "length_ang": 5.124, "bond_order": 0, "charge": -0.9, "hydrogen_bonds_accepted": 0}, {"atoms": "B6–O7", "group": "OH", "length_ang": 1.352, "bond_order": 1.05, "charge": -0.79, "hydrogen_bonds_accepted": 0}, {"atoms": "B6–O8", "group": "OH", "length_ang": 1.351, "bond_order": 1.05, "charge": -0.79, "hydrogen_bonds_accepted": 0}, {"atoms": "B6–F9", "group": "F", "length_ang": 1.366, "bond_order": 0.8, "charge": -0.47, "hydrogen_bonds_accepted": 0}], "imaginary_modes_counted_as_real_per_cm": ["28i"]}], "barrier": {"at_25_C_kJ_per_mol": {"ωB97M-V": 32.8, "PBE0-D3(BJ)": 35.0, "r²SCAN-D4": 33.7, "LC-ωPBE-D3(BJ)": 38.6, "CCSD(T)": 32.6, "ωB97M-V in C-PCM": 36.0}, "range_over_the_methods_kJ_per_mol": 6.0, "that_range_as_percent_of_ωB97M-V's_barrier": 18, "by_ωB97M-V_it_runs": "from intermediate 1 to saddle 2", "its_parts_by_ωB97M-V_kJ_per_mol": {"energy_in_a_vacuum": 69.2, "the_continuum": -31.5, "zero_point_energy": -2.7, "thermal_enthalpy": 1.3, "minus_T_times_entropy": -3.5}, "the_same_rise_by_the_structures'_B3LYP-D4_kJ_per_mol": 28.8}, "rates": [{"celsius": 25, "barrier_by_ωB97M-V_kJ_per_mol": 32.8, "log10_of_the_rate_per_second_with_1_mol_per_L_of_etchant": {"ωB97M-V": 7.1, "PBE0-D3(BJ)": 6.7, "r²SCAN-D4": 6.9, "LC-ωPBE-D3(BJ)": 6.0, "CCSD(T)": 7.1, "ωB97M-V in C-PCM": 6.5}}, {"celsius": 80, "barrier_by_ωB97M-V_kJ_per_mol": 32.4, "log10_of_the_rate_per_second_with_1_mol_per_L_of_etchant": {"ωB97M-V": 8.1, "PBE0-D3(BJ)": 7.7, "r²SCAN-D4": 7.9, "LC-ωPBE-D3(BJ)": 7.2, "CCSD(T)": 8.1, "ωB97M-V in C-PCM": 7.6}}], "net_reaction": {"about": "That bond's reaction with the neutral reagent, between separate molecules in the continuum with no explicit water, each at 1 mol/L but for water, which is pure. Against eight measured equilibria, ωB97M-V's net reactions are 28 kJ/mol (109%) too favourable for the four in which HF replaces a borate's OH, and 6 (47%) off on average for the rest. Against the NBS tables (Wagman et al., J. Phys. Chem. Ref. Data 11, Suppl. 2, 1982), ωB97M-V in SMD hydrates a lone HF 14 kJ/mol (43%) too weakly, and a water 4 kJ/mol (16%) too strongly, which by itself makes the side with HF too high.", "smiles": "F + O=P(O)(O)OB(O)O >> O=P(O)(O)O + OB(O)F", "free_energy_at_25_C_kJ_per_mol": {"ωB97M-V": -31.6, "PBE0-D3(BJ)": -31.7, "r²SCAN-D4": -34.8, "LC-ωPBE-D3(BJ)": -30.9, "CCSD(T)": -30.0, "ωB97M-V in C-PCM": -28.8}, "energy_without_thermal_terms_by_ωB97M-V_kJ_per_mol": -22.6}, "other_saddles_or_held_points": {"about": "These are the structures' own B3LYP-D4 energies, with no thermal terms, above the reactants' complex. None is on the paths above.", "list": [{"between": ["intermediate 1", "an adduct"], "is_a_saddle": true, "energy_kJ_per_mol": 37.2, "changing_bonds_ang": ["O–H 1.17", "O–H 1.62", "O–H 1.26"]}, {"between": ["the products' complex", "an adduct"], "is_a_saddle": true, "energy_kJ_per_mol": 38.9, "changing_bonds_ang": ["O–B 1.92"]}]}, "starts_in_the_search": 9754, "series": ["B(OH)₂ bound to a bridge, in which what changes is the group that leaves", "B(OH)₂–OPO(OH)₂ with each etchant"], "structures_ang": {"the separate cluster": ["O 0.282 2.328 1.498", "P 0.463 0.991 0.920", "O 1.900 0.675 0.337", "O 0.117 -0.129 1.980", "O -0.437 0.741 -0.352", "B -0.786 -0.446 -1.008", "O -1.517 -0.388 -2.146", "O -0.376 -1.618 -0.454", "H 2.638 0.786 0.964", "H 0.111 -1.039 1.623", "H -1.740 0.513 -2.430", "H -0.654 -2.414 -0.933"], "the reactants' complex": ["O 2.785 0.394 0.153", "P 1.449 0.080 -0.410", "O 1.164 -1.464 -0.339", "O 1.279 0.578 -1.871", "O 0.257 0.773 0.368", "B -0.560 0.478 1.476", "O -0.062 0.047 2.661", "O -1.896 0.668 1.342", "F -0.930 0.224 -2.783", "O 2.636 -0.013 2.861", "O -2.644 1.376 -1.142", "O -1.083 -2.058 -1.476", "H -1.155 -1.234 -2.028", "H 0.309 0.443 -2.300", "H 0.928 -0.002 2.734", "H -2.166 0.945 0.424", "H 2.965 -0.900 3.073", "H 2.843 0.116 1.904", "H -1.998 0.985 -1.788", "H -2.573 2.335 -1.262", "H -1.821 -2.013 -0.849", "H 0.273 -1.757 -0.747"], "saddle 1": ["O -1.071 2.380 -1.075", "P -0.570 1.437 -0.041", "O -1.227 1.758 1.340", "O 0.992 1.478 0.122", "O -0.911 -0.073 -0.323", "B -0.267 -1.146 -1.025", "O 0.031 -1.045 -2.363", "O -0.585 -2.383 -0.490", "F 1.534 -0.873 -0.231", "O -0.007 1.487 -3.450", "O -0.571 0.186 3.254", "O 1.272 -1.538 2.306", "H -1.329 -0.353 3.527", "H 1.387 0.529 0.007", "H 0.045 -0.134 -2.742", "H -0.307 -3.110 -1.066", "H -0.443 1.931 -2.684", "H -0.656 1.524 -4.168", "H 0.107 -0.464 2.916", "H -0.970 1.126 2.110", "H 1.414 -1.325 1.347", "H 2.132 -1.391 2.729"], "intermediate 1": ["O 0.144 -0.639 2.457", "P 0.554 -0.713 1.026", "O 1.527 -1.927 0.807", "O 1.385 0.542 0.543", "O -0.671 -0.868 0.088", "B -0.993 -0.433 -1.321", "O 0.170 -0.423 -2.198", "O -1.654 0.858 -1.209", "F -1.878 -1.430 -1.828", "O 1.868 -2.446 -1.710", "O -0.281 2.533 0.450", "O -1.203 1.725 2.947", "H 1.695 -2.182 -0.166", "H 0.822 1.393 0.503", "H 0.722 0.356 -2.040", "H -1.854 1.223 -2.084", "H 1.225 -1.750 -2.021", "H 1.477 -3.295 -1.971", "H -0.870 2.038 -0.175", "H -0.681 2.387 1.341", "H -0.785 2.184 3.691", "H -0.720 0.865 2.871"], "saddle 2": ["O 3.468 -0.403 0.518", "P 2.047 -0.017 0.743", "O 1.689 -0.144 2.308", "O 1.920 1.543 0.425", "O 0.972 -0.785 -0.011", "B -0.992 -1.181 0.673", "O -1.637 -0.026 0.317", "O -0.739 -1.372 2.026", "F -1.117 -2.290 -0.120", "O 0.616 -0.526 -2.667", "O -1.954 0.275 -2.324", "O -0.537 2.407 0.897", "H 0.783 -0.517 2.429", "H 1.003 1.916 0.602", "H -1.815 0.054 -0.661", "H -0.485 -2.284 2.232", "H 0.818 -0.609 -1.697", "H 1.201 0.176 -2.988", "H -2.544 -0.376 -2.733", "H -1.035 -0.012 -2.569", "H -0.652 2.624 1.835", "H -1.008 1.548 0.769"], "the products' complex": ["O 1.657 -1.155 1.618", "P 0.385 -0.653 1.000", "O 0.531 0.215 -0.236", "O -0.514 -1.925 0.655", "O -0.406 0.150 2.128", "B 3.978 0.283 -0.519", "O 2.916 0.781 -1.191", "O 3.983 -0.487 0.591", "F 5.206 0.600 -1.029", "O -2.642 -1.458 -0.863", "O -2.541 1.480 1.284", "O -1.753 1.086 -1.303", "H -1.667 1.671 -2.070", "H -1.319 -1.749 0.079", "H 2.019 0.551 -0.812", "H 3.082 -0.725 0.963", "H -2.649 -2.025 -1.648", "H -3.359 0.982 1.438", "H -1.230 0.636 1.817", "H -2.400 1.450 0.307", "H -2.443 -0.550 -1.196", "H -0.833 0.841 -1.010"]}, "run_times": ["search by a learned potential (OrbMol-v2) plus a model of solvation, 3 runs (10 to 22 atoms): 113 to 1,335 s each on 16 vCPUs (AMD EPYC, Intel Xeon).", "convergence of saddles, with the descents to their ends, by B3LYP-D4 in C-PCM water, in PySCF, 4 runs (22 atoms): 415 to 659 s each on 8 vCPUs (AMD EPYC).", "relaxation of the lowest candidates by B3LYP-D4 in C-PCM water, in PySCF, 3 runs (22 atoms): 279 to 360 s each on 8 vCPUs (AMD EPYC).", "vibrations by B3LYP-D4 in C-PCM water, in PySCF, 5 runs (22 atoms): 501 to 715 s each on 16 vCPUs (AMD EPYC, Intel Xeon).", "def2-TZVPD single points in PySCF, in four functionals in SMD water, and in ωB97M-V also in C-PCM and a vacuum, 12 runs (2 to 22 atoms): 11 to 842 s each on 4 vCPUs (AMD EPYC, Intel Xeon).", "relaxation of the lowest candidates by B3LYP-D4 in C-PCM water, in PySCF, 5 runs (2 to 12 atoms): 12 to 162 s each on 4 vCPUs (AMD EPYC, Intel Xeon).", "vibrations by B3LYP-D4 in C-PCM water, in PySCF, 5 runs (2 to 12 atoms): 7 to 234 s each on 4 vCPUs (AMD EPYC, Intel Xeon).", "search by a learned potential (OrbMol-v2) plus a model of solvation, 3 runs (2 to 8 atoms): 11 to 161 s each on 4 vCPUs (AMD EPYC)."]}